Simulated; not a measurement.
{"formula": "LaBO3", "space_group": "P2_1/m", "property": "point defect", "of": {"defect": "O vacancy", "site": ["O", "2e", 0.8264, 0.25, 0.8836]}, "method": {"name": "HSE06 supercell at one k-point, with the atoms held where r²SCAN left them after a search in PBEsol, and corrected for its size", "program": "VASP 6.6.1, with our DFT code for the band gap and the permittivities, and pydefect 0.10.1 for the correction", "known_error": "Seven anion vacancies' levels were 0.5 eV from measured ones on average."}, "notes": ["Charges from +2 to −2 were calculated, in a supercell of 60 atoms whose images lie 10.0 Å apart. There, at one mean-value k-point, away from Γ, VASP relaxed eleven defect structures with PBEsol, and then, with r²SCAN, the best at each charge that the defect held. A relaxation stops, often at its first step in the second functional, once it is predicted to gain under 4 meV more in the first or 8 meV in the second, and that gain is counted. One that runs out of steps may have up to 50 meV left. The size correction (after Kumagai and Oba) uses a static permittivity of 11.9 to 17.5 by axis. Of two sites it is on the one that is lowest at a charge of +2, by 0.55 eV in PBEsol. Its other charges were started only there, and on another site its levels may differ.", "Only the nearest neighbours are listed, so longer bonds may be left out.", "The remaining notes are on the crystal's structure and ground state.", "A real form can lie above another if it is made at high pressure or temperature. DFT can also misrank two forms, as r²SCAN puts rutile above anatase, and hcp Co above bcc.", "The gap in r²SCAN is typically 20 to 30% too narrow, by our tests."], "caution": "Some of these results are doubtful; see the notes after them.", "values": {"host_band_gap_eV": 6.25, "stable_charges": [2, 0, -1, -2], "transition_levels": [{"charges": "+2/0", "above_valence_band_eV": 3.76, "below_conduction_band_eV": 2.49}, {"charges": "0/-1", "above_valence_band_eV": 5.39, "below_conduction_band_eV": 0.86}, {"charges": "-1/-2", "above_valence_band_eV": 5.66, "below_conduction_band_eV": 0.59}]}, "structure": {"cell": {"a": 4.188, "b": 5.09, "c": 6.339, "beta": 107.87}, "sites": [["La", "2e", 0.12, 0.25, 0.2756], ["B", "2e", 0.4974, 0.25, 0.753], ["O", "2e", 0.8264, 0.25, 0.8836], ["O", "4f", 0.3421, 0.0173, 0.6721]], "relaxed_in": "r²SCAN", "starting_structure": "a measured one from the Crystallography Open Database"}, "ground_state": {"method": "r²SCAN", "program": "our DFT code", "energy_above_hull_meV_per_atom": 16, "magnetic_order": "none"}, "notes_on_the_results": {"notes": ["VASP then ran HSE06 on five of the defect's structures and on the perfect cell, with the atoms held. Those are the states that were stable in r²SCAN or might become so, and the hybrid hasn't tested any other charge. The valence-band top is the perfect cell's highest level, moved by r²SCAN's step from its k-point to the true top, and the gap of 6.3 eV is HSE06's by our DFT code.", "As the Fermi level rises through the gap, the defect's charge goes from +2 to 0, then −1, then −2. (+2/0) lies 3.76 eV above the valence-band top and 2.49 eV below the conduction-band bottom. It takes more than one electron at once (negative U), and there the charge +1 lies 0.42 eV higher. (0/−1) lies 5.39 eV above the valence-band top and 0.86 eV below the conduction-band bottom. (−1/−2) lies 5.66 eV above the valence-band top and 0.59 eV below the conduction-band bottom.", "Counting from the valence-band top, the study from r²SCAN's energies, in the same gap, has (+2/0) at 3.63 eV; (0/−1) at 5.19 eV; (−1/−2) at 5.52 eV.", "At a charge of +2, one B atom nearby moves 1.1 Å away from the site, and then has 3 O at 1.34 to 1.50 Å. At a charge of 0, its nearest B (at first 1.37 Å away) moves about 0.15 Å inwards. At a charge of −1, with one unpaired electron and 64% of the atoms' spin on one B and three La, its nearest B (at first 1.37 Å away) moves about 0.15 Å inwards. At a charge of −2, its nearest B (at first 1.37 Å away) moves about 0.1 Å inwards.", "Much of the conduction-band bottom lies on La, whose 4f levels r²SCAN misplaces, so the defect's levels are less sure than usual.", "HSE06 often makes so wide a gap too narrow, by a few tenths of an eV or, in the widest, by over 2 eV, so levels may lie further from one edge or both than is given, and one just inside the true gap may be missed.", "The remaining notes are on the crystal's structure and ground state.", "The crystal lies 16 meV per atom above another structure of this formula, a measured one (COD 2208746) in space group Pnma."]}, "run_times": {"this_property": ["Our DFT code, r²SCAN single point (10 atoms, 72 k-points): 7 s on 4 vCPUs (AMD EPYC).", "Our DFT code, HSE06 single point with band energies (10 atoms, 40 k-points, bands at 3 k-points): 35 s on 16 vCPUs (AMD EPYC).", "Our DFT code, r²SCAN single point with band energies (10 atoms, 144 k-points, bands at 4 k-points): 9 s on 4 vCPUs (AMD EPYC).", "Our DFT code, r²SCAN DFPT Γ-point phonons, permittivity and Born charges with their ground state (10 atoms, 72 k-points, further k-points of its own for the field's response): 13 s on 16 vCPUs (AMD EPYC).", "pydefect, finite-size charge corrections, 17 runs: 2 s each on 4 vCPUs, summing to 34 s.", "Its runs, timed or not, include those on the perfect crystal, and the semilocal search for the defect's structures."]}}